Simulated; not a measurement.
{"formula": "TlAlMo2O8", "space_group": "P-3m1", "property": "refractive index and optical absorption", "method": {"name": "r²SCAN by independent particles, moved to HSE06's gap, without excitons, local fields, phonons or spin–orbit coupling", "program": "dft", "known_error": "In our tests on 54 crystals with direct gaps over 1.2 eV, it missed the refractive index measured below the gap by 3% on average, while Abbe numbers were about a quarter too high, and absorption near the edge was often only half the measured."}, "notes": ["If p, d or f levels of Tl form a band edge, spin–orbit coupling mixes them, which can brighten a weak or forbidden transition, though not one that parity forbids.", "The onsets share the error of HSE06's gap. In our tests on 35 oxides of early transition metals to which it gave over 4 eV, HSE06's gap was always wider than the measured one, mostly an edge of absorption, by 1.0 eV on average.", "The remaining notes are on the crystal's structure and ground state.", "In a wide-gap oxide of Ti, V, Nb, Ta, Mo or W, the gap in r²SCAN is typically 0 to 15% below the measured edge of absorption, by our tests."], "caution": "Some of these results are doubtful; see the notes after them.", "values": {"refractive_index_at_long_wavelengths": 1.94, "electronic_permittivity": 3.76, "refractive_index_at_589_nm": 1.99, "refractive_index_at_589_nm_by_polarisation": {"across c": 1.97, "along c": 2.01}, "birefringence_at_long_wavelengths": 0.036, "birefringence_at_589_nm": 0.036, "abbe_number": 28, "onset_of_direct_absorption_at_1_per_μm_eV": 5.41, "onset_above_band_gap_eV": 0.16, "onset_of_direct_absorption_at_10_per_μm_eV": 5.48, "direct_absorption_at_589_nm_per_μm": 0, "efficiency_of_an_ideal_solar_cell_0.5_μm_thick_by_direct_absorption_percent": 0.0}, "structure": {"cell": {"a": 5.566, "c": 7.362}, "sites": [["Tl", "1a", 0, 0, 0], ["Al", "1b", 0, 0, 0.5], ["Mo", "2d", "1/3", "2/3", 0.2738], ["O", "2d", "1/3", "2/3", 0.0397], ["O", "6i", 0.1582, 0.8418, 0.3491]], "relaxed_in": "r²SCAN", "starting_structure": "a calculated one from the Materials Project"}, "ground_state": {"method": "r²SCAN", "program": "dft", "energy_above_hull_meV_per_atom": 0, "magnetic_order": "none"}, "notes_on_the_results": {"notes": ["Every transition is moved up by 0.96 eV, which makes the least direct gap 5.32 eV, as in HSE06. The band gap in HSE06 is 5.25 eV, and without phonons nothing is absorbed between the two.", "The transition across r²SCAN's least direct gap, at A, is forbidden or nearly so: its Kane energy 2|p|²/m is under 0.01 eV. The first transition at that point whose mean Kane energy is 1 eV or more lies 0.09 eV higher.", "The polarisations' onsets lie close together: their spread, from where one reaches 1 per μm to where all do, is 0.02 eV.", "Up to 12 eV, the mean ε₂, smoothed, has peaks of 6.4 at 5.8 eV, 5.8 at 8.4 eV, 5.7 at 9.2 eV and 3.0 at 11.4 eV.", "Spin–orbit coupling, which is left out, narrows the least direct gap by 0.07 eV, and may move the onsets by as much."]}, "run_times": {"this_property": ["HSE06 single point with band energies (12 atoms, 36 k-points, bands at 5 k-points): 17 s on 16 vCPUs (AMD EPYC).", "r²SCAN single point with independent-particle optics, 2 runs (12 atoms, 100 k-points): 11 s (1 k-point for the optics, 33 empty bands) and 3.8 min (51 empty bands) on 4 vCPUs (AMD EPYC).", "Together these used 20 vCPU-minutes."]}}